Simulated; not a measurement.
{"formula": "Ca6NiN5", "space_group": "P6_3/mcm", "property": "band gap", "method": {"name": "HSE06, without phonons or spin–orbit coupling", "program": "dft", "known_error": "In our tests on 44 magnetic insulators of 3d metals, HSE06 missed the measured gap, mostly an edge of absorption, by 0.7 eV on average, and was usually too wide."}, "notes": ["Whether the gap is direct is judged in the zone of the magnetic cell, which is twice as large as the crystal's primitive cell and folds its bands.", "HSE06 can open a false gap in a magnetic chalcogenide, pnictide or intermetallic compound of V, Cr, Fe, Co or Ni that is really a metal, or make a real gap far too wide: in one of our tests three times the measured one.", "The remaining notes are on the crystal's structure and ground state.", "r²SCAN can choose the wrong magnetic order, or give one to a crystal that really has none."], "caution": "The crystal's structure or ground state is in some doubt; see the notes after the results.", "structure": {"cell": {"a": 6.166, "c": 12.215}, "sites": [["Ca", "12k", 0.3944, 0, 0.1208], ["Ni", "2a", 0, 0, 0.25], ["N", "4d", "1/3", "2/3", 0], ["N", "6g", 0.7101, 0, 0.25]], "relaxed_in": "r²SCAN", "starting_structure": "a guess, made by putting other elements into another crystal's structure, and relaxing or resizing it with learned potentials"}, "values": {"band_gap_eV": 1.41, "gap_type": "indirect", "least_direct_gap_eV": 1.49, "sizes_of_the_largest_moments_within_atomic_spheres_μB": {"Ni": 0.56}}, "ground_state": {"method": "r²SCAN", "program": "dft", "energy_above_hull_meV_per_atom": 49, "band_gap_eV": 0.33, "magnetic_order": "antiferromagnetic"}, "notes_on_the_results": {"notes": ["The remaining notes are on the crystal's structure and ground state.", "In its magnetic order, a distortion strains the crystal by up to 0.7% and shifts atoms by up to 0.07 Å, which is averaged out in the structure that is given."]}, "run_times": {"this_property": ["HSE06 single point with band energies (48 atoms, 8 k-points, bands at 5 k-points, spin-polarised): 1.8 min on 32 vCPUs (AMD EPYC)."]}}